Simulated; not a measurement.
{"material": "amorphous SiO₂/largely crystalline HfO₂ with an oxide layer of 75% Ba and 25% Dy", "family": "dipole layers between amorphous silica and largely crystalline hafnia", "design": {"dopant": "Ba", "codopant": "Dy", "share": 25}, "added_cations_1e14_per_cm2": {"Ba": 5.44, "Dy": 1.81}, "method": "Learned potentials made this structure. NEP89 quenched the two films, and PET-MAD relaxed them, and then, with every mass set to 25 u, melted the middle of the stack at 5000 K, held it at 3200 K for 4.5 ps, cooled it to 1400 K in 9 ps and then to 100 K, and relaxed it. r²SCAN in our DFT code at 500 eV (PAW, Γ point, dipole correction) then relaxed it for up to 12 steps, towards 0.12 eV/Å. Atoms tagged 0 stayed where the potentials put them, and those tagged 2 moved as one body. The undoped stacks' and crystalline oxides' values were calculated beforehand in our DFT code, with the same PAW files. A threshold shift is the vacuum step of a blank, which is the same stack with a layer of HfO₂, less this stack's. The learned potential is poor for open 4f shells, so it melted Y in place of Dy, and only the DFT relaxation tells the two apart. There Dy is trivalent, with its 4f electrons held in the core, so their levels are left out of the gap.", "check_against_measurements": "This method missed its check: for six elements, differences between mean shifts were 0.32 V off, where 0.25 was allowed and predicting no change gives 0.44. That supports a large change's direction, and not its size. The other quantities are unchecked. No measured shift was compared for Ba. Measured with Dy alone, in other stacks: about −0.25 V from a 1 nm cap, of which an unknown share reached the interface (Van Elshocht et al., Journal of Vacuum Science and Technology B 27, 209, 2009).", "limits": "There is no silicon channel, gate metal or fixed charge, and the layer was put at the interface by hand. The potentials have no explicit long-range electrostatics. PET-MAD's energies favour large dipoles more than r²SCAN's do, so it probably exaggerates differences between layers. The slab's free faces can set its gap. The melt's height is fixed by an assumed volume for each oxide, which the added thickness mostly repeats.", "note": "This is one small glass. Its step scatters from glass to glass by 0.6 to 1.2 V, depending on the layer, so only the mean of many is a prediction. A state's shares are as our DFT code divides it among the atoms, and another division would give other shares.", "caution": "Some of these results are doubtful; see the notes after them.", "zero_of_the_shifts": "The blank only adds HfO₂ to HfO₂, which should shift nothing, yet its vacuum step lies 0.26 ± 0.05 V from that of the stack with no layer, for an unknown cause. So the zero of these shifts is unsure by about that much, and those from the blank were mostly more negative than the measured ones.", "threshold_shift_of_all_cells_V": {"mean": -1.202, "standard_error": 0.08, "cells": 128, "mean_from_the_stack_with_no_layer": -0.937}, "r2SCAN": {"vacuum_step_hafnia_less_silica_eV": -1.148, "slab_gap_eV": 3.929, "highest_filled_state_shares": {"O": 0.94, "Si": 0.02, "Hf": 0.0, "Dy": 0.0, "Ba": 0.04}, "lowest_empty_state_shares": {"O": 0.39, "Si": 0.0, "Hf": 0.61, "Dy": 0.0, "Ba": 0.0}, "threshold_shift_V": -0.147, "largest_force_left_eV_per_angstrom": 0.1, "dopants": {"Ba": {"effective_coordination_number": 5.61, "oxygen_bond_angstrom": 2.716, "share_of_its_oxygens_on_Si": 0.5, "share_of_its_oxygens_on_Hf": 0.58}, "Dy": {"effective_coordination_number": 5.52, "oxygen_bond_angstrom": 2.252, "share_of_its_oxygens_on_Si": 0.1, "share_of_its_oxygens_on_Hf": 0.8}}, "Si_O_Si_bridges": 43, "oxygens_on_one_Si": 10, "O_O_bonds": 0}, "structure_from_the_learned_potentials": {"cell_angstrom": [10.5, 10.5, 30.0], "elements": "O O Si O O O O Si O O O Si O O O Si O Si Si O O O O O O O Si O Si Si O O O Si O O Si O Si O Si O O O O Si O O Si O Si O O O O Si O O Si O O Si Si O O Si Si O Si Si O O O O Hf O O O O O O O O O Hf Hf O Hf Hf O O Hf O Hf O O O Hf O Hf Hf O O O O O O Hf Hf O O O Hf Hf O O Hf O Hf O O Hf O O O Hf O O O O Hf Hf O Hf O O O Hf O O O O Hf Hf Dy O Ba Ba O O Ba O Ba O O O Dy O O Ba Ba", "tags": "10001001100001100100101100100110101011111001100111110011100001001111001122121112221222121112211211212121222122111212121122221221111222112111212111111111111111111", "positions_angstrom": [[6.557, 9.359, 10.024], [10.329, 9.98, 5.683], [3.38, 1.358, 6.386], [6.757, 5.049, 8.58], [1.023, 9.333, 9.966], [6.169, 8.656, 5.882], [4.841, 9.188, 8.065], [4.096, 7.272, 11.185], [7.211, 10.268, 15.312], [3.032, 5.545, 5.458], [8.821, 7.913, 5.759], [7.364, 7.682, 6.426], [7.902, 3.769, 6.611], [7.926, 7.285, 10.631], [2.884, 2.272, 10.442], [0.332, 0.782, 6.501], [10.494, 8.426, 7.791], [4.08, 2.133, 9.379], [10.331, 9.633, 8.88], [9.469, 2.91, 8.607], [10.327, 2.795, 11.171], [4.723, 3.605, 9.207], [4.922, 6.137, 10.283], [4.984, 0.83, 9.864], [10.488, 4.592, 6.903], [1.016, 7.548, 5.492], [10.041, 3.766, 9.912], [3.54, 8.05, 6.12], [9.413, 3.357, 7.046], [7.582, 8.772, 15.811], [0.402, 0.806, 12.769], [0.295, 0.471, 8.105], [0.876, 4.544, 9.37], [10.304, 8.426, 6.161], [6.529, 8.262, 16.953], [1.853, 0.997, 6.065], [1.267, 8.096, 10.996], [9.1, 6.277, 12.839], [3.153, 2.144, 12.031], [9.078, 4.946, 10.464], [1.703, 10.352, 13.046], [9.912, 2.078, 6.179], [6.963, 6.157, 6.122], [6.392, 4.081, 11.168], [6.953, 1.791, 12.671], [3.625, 4.202, 6.224], [1.872, 6.428, 7.623], [10.476, 7.165, 10.842], [7.743, 8.414, 9.495], [4.214, 8.835, 10.586], [5.718, 4.752, 9.855], [1.429, 8.837, 12.463], [3.558, 1.579, 7.993], [3.666, 2.724, 5.534], [4.541, 2.752, 12.473], [5.052, 9.732, 9.56], [2.5, 7.063, 10.855], [4.324, 0.111, 5.919], [2.386, 6.914, 6.139], [5.187, 4.408, 6.591], [7.48, 7.823, 8.025], [9.142, 6.36, 11.255], [4.714, 9.126, 6.464], [2.556, 3.998, 7.447], [2.013, 10.164, 14.595], [0.387, 2.457, 12.663], [6.142, 3.183, 12.563], [3.041, 0.548, 12.392], [6.7, 4.818, 6.968], [1.29, 4.928, 7.859], [10.227, 3.097, 13.961], [8.905, 9.547, 9.557], [6.345, 5.703, 24.478], [1.095, 8.457, 22.717], [2.796, 3.643, 18.699], [1.086, 5.729, 22.526], [6.211, 2.894, 17.14], [4.246, 2.202, 19.213], [10.052, 2.632, 16.892], [4.599, 8.459, 22.706], [4.597, 0.484, 22.521], [6.345, 0.453, 24.473], [4.509, 7.491, 18.81], [2.842, 5.704, 24.472], [9.847, 9.577, 23.015], [8.093, 1.74, 24.11], [2.83, 4.605, 20.774], [8.094, 6.988, 24.108], [0.921, 0.673, 20.399], [9.618, 1.698, 20.242], [4.6, 4.801, 18.732], [4.595, 1.741, 24.104], [4.593, 3.207, 22.715], [4.769, 0.632, 20.362], [6.264, 4.568, 20.884], [9.844, 8.141, 24.542], [8.885, 5.168, 15.722], [8.082, 0.471, 20.447], [6.342, 8.144, 24.53], [4.526, 6.066, 20.389], [4.594, 6.994, 24.099], [4.916, 10.024, 18.76], [6.342, 2.894, 24.539], [7.922, 4.406, 18.897], [1.09, 3.204, 22.715], [9.842, 5.7, 24.478], [8.101, 8.454, 22.717], [9.791, 8.408, 19.262], [9.84, 4.323, 23.008], [9.841, 2.892, 24.535], [2.816, 9.213, 17.078], [9.862, 4.597, 20.86], [8.071, 5.83, 20.386], [2.841, 4.325, 23.008], [6.343, 7.062, 20.518], [2.848, 8.143, 24.529], [2.794, 8.663, 18.93], [9.848, 0.451, 24.487], [9.392, 6.733, 14.769], [9.852, 7.074, 20.726], [2.842, 2.893, 24.535], [2.848, 9.576, 23.004], [8.1, 0.478, 22.53], [4.596, 5.728, 22.522], [1.108, 4.835, 18.668], [1.093, 1.74, 24.107], [2.849, 0.452, 24.472], [0.819, 6.268, 15.043], [2.812, 7.189, 20.648], [6.345, 9.769, 20.88], [6.118, 3.414, 19.023], [6.345, 4.325, 23.009], [8.091, 3.2, 22.715], [1.092, 6.99, 24.106], [1.522, 2.227, 19.389], [0.788, 9.962, 18.857], [8.092, 5.728, 22.526], [1.132, 6.005, 20.388], [6.581, 1.77, 20.16], [2.864, 10.155, 20.625], [1.09, 0.482, 22.526], [2.57, 3.307, 16.766], [6.351, 9.576, 23.004], [6.38, 8.442, 18.975], [0.637, 4.111, 15.752], [9.211, 8.5, 16.114], [2.857, 7.734, 14.868], [7.957, 2.358, 15.129], [1.955, 2.933, 12.776], [1.07, 7.478, 18.826], [0.38, 0.15, 16.45], [9.814, 9.728, 20.922], [6.415, 9.73, 12.769], [8.149, 9.785, 18.855], [8.185, 7.213, 18.834], [4.46, 7.394, 12.729], [9.931, 3.385, 18.924], [6.347, 4.046, 13.905], [7.422, 7.686, 14.581], [4.39, 0.96, 16.636], [6.295, 5.463, 15.981]]}, "structure_after_r2SCAN": {"cell_angstrom": [10.5, 10.5, 30.0], "elements": "O O Si O O O O Si O O O Si O O O Si O Si Si O O O O O O O Si O Si Si O O O Si O O Si O Si O Si O O O O Si O O Si O Si O O O O Si O O Si O O Si Si O O Si Si O Si Si O O O O Hf O O O O O O O O O Hf Hf O Hf Hf O O Hf O Hf O O O Hf O Hf Hf O O O O O O Hf Hf O O O Hf Hf O O Hf O Hf O O Hf O O O Hf O O O O Hf Hf O Hf O O O Hf O O O O Hf Hf Dy O Ba Ba O O Ba O Ba O O O Dy O O Ba Ba", "tags": "10001001100001100100101100100110101011111001100111110011100001001111001122121112221222121112211211212121222122111212121122221221111222112111212111111111111111111", "positions_angstrom": [[6.535, 9.385, 10.008], [10.329, 9.98, 5.683], [3.38, 1.358, 6.386], [6.757, 5.049, 8.58], [1.006, 9.315, 9.963], [6.169, 8.656, 5.882], [4.841, 9.188, 8.065], [4.04, 7.245, 11.106], [7.054, 10.009, 15.245], [3.032, 5.545, 5.458], [8.821, 7.913, 5.759], [7.364, 7.682, 6.426], [7.902, 3.769, 6.611], [7.892, 7.31, 10.633], [2.769, 2.28, 10.369], [0.332, 0.782, 6.501], [10.494, 8.426, 7.791], [4.039, 2.148, 9.384], [10.331, 9.633, 8.88], [9.469, 2.91, 8.607], [10.184, 2.748, 11.121], [4.723, 3.605, 9.207], [4.9, 6.145, 10.216], [4.923, 0.837, 9.885], [10.488, 4.592, 6.903], [1.016, 7.548, 5.492], [10.015, 3.774, 9.893], [3.54, 8.05, 6.12], [9.413, 3.357, 7.046], [7.1, 8.487, 15.778], [0.368, 0.702, 12.643], [0.295, 0.471, 8.105], [0.875, 4.532, 9.37], [10.304, 8.426, 6.161], [5.74, 8.044, 16.59], [1.853, 0.997, 6.065], [1.246, 8.075, 10.978], [8.925, 6.124, 12.82], [2.99, 2.256, 11.972], [9.066, 4.986, 10.383], [1.727, 10.356, 12.985], [9.912, 2.078, 6.179], [6.963, 6.157, 6.122], [6.375, 4.101, 11.155], [6.501, 1.722, 12.618], [3.625, 4.202, 6.224], [1.872, 6.428, 7.623], [10.424, 7.187, 10.988], [7.724, 8.435, 9.492], [4.186, 8.827, 10.56], [5.71, 4.757, 9.838], [1.529, 8.825, 12.415], [3.558, 1.579, 7.993], [3.666, 2.724, 5.534], [4.278, 3.087, 12.338], [5.026, 9.751, 9.554], [2.454, 7.031, 10.745], [4.324, 0.111, 5.919], [2.386, 6.914, 6.139], [5.187, 4.408, 6.591], [7.48, 7.823, 8.025], [9.071, 6.343, 11.259], [4.714, 9.126, 6.464], [2.556, 3.998, 7.447], [1.978, 10.144, 14.537], [0.202, 2.352, 12.605], [5.919, 3.224, 12.508], [3.035, 0.66, 12.395], [6.7, 4.818, 6.968], [1.29, 4.928, 7.859], [9.907, 2.847, 13.878], [8.893, 9.559, 9.534], [5.457, 5.208, 24.136], [0.207, 7.962, 22.375], [1.984, 3.124, 18.497], [0.199, 5.234, 22.184], [5.471, 2.461, 16.861], [3.432, 1.712, 18.923], [9.461, 2.202, 16.669], [3.711, 7.964, 22.364], [3.71, -0.011, 22.178], [5.458, -0.042, 24.131], [3.666, 6.982, 18.43], [1.955, 5.209, 24.13], [8.96, 9.082, 22.673], [7.206, 1.245, 23.768], [1.962, 4.124, 20.456], [7.206, 6.494, 23.766], [0.031, 0.135, 20.068], [8.746, 1.19, 19.892], [3.768, 4.303, 18.441], [3.707, 1.247, 23.762], [3.706, 2.712, 22.373], [3.899, 0.131, 20.051], [5.399, 4.081, 20.553], [8.957, 7.647, 24.2], [8.477, 4.847, 15.703], [7.232, -0.043, 20.12], [5.455, 7.649, 24.187], [3.67, 5.584, 20.06], [3.707, 6.499, 23.757], [3.993, 9.528, 18.456], [5.455, 2.399, 24.197], [7.086, 3.944, 18.568], [0.203, 2.71, 22.372], [8.954, 5.205, 24.136], [7.213, 7.959, 22.375], [8.905, 7.937, 18.697], [8.952, 3.829, 22.666], [8.954, 2.397, 24.193], [1.959, 8.73, 16.779], [9.01, 4.133, 20.535], [7.2, 5.38, 20.038], [1.954, 3.83, 22.666], [5.462, 6.597, 20.221], [1.96, 7.648, 24.187], [1.939, 8.178, 18.613], [8.96, -0.044, 24.144], [8.991, 6.428, 14.792], [8.94, 6.585, 20.214], [1.954, 2.398, 24.192], [1.96, 9.081, 22.662], [7.213, -0.017, 22.188], [3.708, 5.234, 22.18], [0.295, 4.343, 18.299], [0.205, 1.245, 23.764], [1.962, -0.043, 24.129], [0.406, 6.025, 15.06], [1.951, 6.701, 20.3], [5.463, 9.263, 20.537], [5.283, 2.916, 18.745], [5.457, 3.83, 22.667], [7.204, 2.705, 22.373], [0.204, 6.496, 23.764], [0.684, 1.743, 19.183], [-0.083, 9.495, 18.474], [7.204, 5.233, 22.184], [0.242, 5.552, 20.024], [5.724, 1.253, 19.842], [1.98, 9.646, 20.309], [0.202, -0.013, 22.184], [1.916, 2.753, 16.561], [5.464, 9.082, 22.662], [5.481, 7.994, 18.679], [0.128, 3.826, 15.756], [8.621, 8.05, 16.427], [2.507, 7.422, 14.678], [7.471, 2.138, 15.034], [1.732, 2.932, 12.728], [0.232, 6.993, 18.466], [-0.139, -0.15, 16.09], [8.935, 9.205, 20.549], [6.14, 9.538, 12.749], [7.229, 9.314, 18.513], [7.191, 6.706, 18.422], [4.366, 7.36, 12.656], [9.099, 2.904, 18.656], [6.156, 4.05, 13.859], [7.163, 7.482, 14.485], [3.71, 0.599, 16.324], [5.888, 5.209, 16.056]]}, "notes_on_the_results": {"known_limit": "Where our DFT code holds a lanthanide's 4f shell in the core, it uses pslibrary's PAW files with an added f projector. That projector was set by agreement with VASP, so a repeat in VASP isn't wholly independent. "}, "run_times": ["melt and quench of 2 cells with the learned potential PET-MAD, 64 runs (161 atoms): 2,192 to 5,043 s each on 4 vCPUs (AMD EPYC, Intel Xeon).", "r²SCAN relaxation in our DFT code, 128 runs (161 atoms): 113 to 1,314 s each on 16 vCPUs (AMD EPYC, Intel Xeon).", "HSE06 single point in our DFT code, 4 runs (161 atoms): 537 to 1,134 s each on 16 vCPUs (AMD EPYC, Intel Xeon)."]}